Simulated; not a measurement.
{"formula": "Ca2CoNi2As3", "space_group": "Immm", "property": "magnetic ground state among collinear orders", "method": {"name": "r²SCAN", "program": "dft", "known_error": "On metals of V to Ni other than oxides and halides in our tests, it told rightly whether a magnet has a net moment or is an antiferromagnet in 82 of 96, made strong magnets' net moments 14% too large on average, and gave moments to 13 of 22 that have no magnetic order. Its competing phases and elements may have used any of our builds. Put on one zero, their energies agreed within 0.13 meV per atom in nine of ten, but about one magnetic run in fifty ended in another state."}, "notes": ["The moments are spins alone, and a site's is that within a sphere whose radius is about 0.4 of its atom's shortest bond.", "A label such as Ni1 counts that element's sites, in the structure's order.", "The polarisation is averaged over about 0.1 eV.", "Moments that are too large can reverse the polarisation's sign, as they do in iron.", "r²SCAN puts the magnetic metals Cr, Fe and Co too low in energy beside many of their compounds, so one that has been made can seem unstable, most of all where that element is among its competing phases.", "In our tests r²SCAN made most magnetic metals' net moments too large, a few by over half. A weak moment can be several times too large, and even a large one may not be real."], "caution": "Some of these results are doubtful; see the notes after them.", "values": {"magnetic_order": "ferromagnetic", "kind_of_order_is_decided_in_this_method": false, "net_moment_μB_per_formula_unit": 0.69, "magnetisation_T": 0.058, "site_moments_μB": {"Co": 0.78, "Ni1": [0.15, -0.15], "Ni2": [0.21, -0.21]}, "spin_polarisation_at_fermi_level_percent": 1, "list_of_orders": [{"order": "spins opposed in none of the Co–Co pairs at 2.83 Å, none at 4.00 Å and all at 17.10 Å", "energy_meV_per_magnetic_atom": -0.9}, {"order": "parallel spins", "energy_meV_per_magnetic_atom": -0.7}, {"order": "spins opposed in 1/4 of the Co–Co pairs at 2.83 Å, half at 4.00 Å and none at 17.10 Å", "energy_meV_per_magnetic_atom": 39}, {"order": "spins opposed in half of the Co–Co pairs at 2.83 Å, all at 4.00 Å and none at 17.10 Å", "energy_meV_per_magnetic_atom": 41}, {"order": "spins opposed in all of the Co–Co pairs at 2.83 Å, none at 4.00 Å and all at 17.10 Å", "energy_meV_per_magnetic_atom": 118}]}, "structure": {"cell": {"a": 3.999, "b": 4.007, "c": 34.305}, "sites": [["Ca", "4i", 0, 0, 0.0713], ["Ca", "4j", 0.5, 0, 0.3236], ["Co", "4i", 0, 0, 0.2507], ["Ni", "2b", 0, 0.5, 0.5], ["Ni", "2d", 0.5, 0, 0.5], ["Ni", "4i", 0, 0, 0.3919], ["As", "4i", 0, 0, 0.4587], ["As", "4j", 0.5, 0, 0.1378], ["As", "4j", 0.5, 0, 0.2162]], "relaxed_in": "r²SCAN", "starting_structure": "a calculated one, made by putting other elements into a structure from the Materials Project or the Crystallography Open Database and relaxing it with the learned potential PET-OMat"}, "ground_state": {"method": "r²SCAN", "program": "dft", "energy_above_hull_meV_per_atom": 41}, "notes_on_the_results": {"notes": ["By their coarse meshes of k-points, the list's energies can be several meV off.", "The magnetic order is undecided, since the lowest states are too close to rank with confidence. One of them has a net moment of 0.2 μB per formula unit, and the values are for another.", "This is the lowest state found from 12 collinear starts. The list's distances and energies, per Co, are from rougher runs with fewer k-points, on the structure relaxed from parallel spins. With the full k-points, and relaxed only where that promised a gain, the best other state lies 0.2 meV per Co higher. The list leaves out further states, from +41 up."]}}